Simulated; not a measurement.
{"formula": "LiNO2·H2O", "space_group": "P2_1/c", "property": "phonon spectrum", "method": {"name": "harmonic phonons by finite displacements in r²SCAN+rVV10", "program": "The DFT code for the forces and phonopy 4.13 for the interpolation, with our own scripts for the force constants and sums", "known_error": "In our tests of r²SCAN on insulators without moments, the highest optical frequency at Γ, without any longitudinal shift, was typically 1.3% from the measured one (91 crystals) and the entropy at 298 K 1.2% (62), with nine in ten within about 6 and 4%, but one soft polar mode was 30% too low."}, "notes": ["The force constants are from frozen waves at 12 distinct wavevectors, on a superlattice that is at least 12 Å across.", "The LO–TO splitting is from Born charges and ε∞ found by perturbation theory with r²SCAN.", "The optical frequencies at Γ are without the shift of the longitudinal modes.", "The sums over the modes are given whether or not the crystal survives to each temperature, and leave out anharmonicity and thermal expansion.", "An instability between the calculated wavevectors could be missed, as could a weak one to a uniform strain.", "The Debye temperature is that of a Debye spectrum with the same mean frequency, and can lie far from the usual one, which rests on the sound waves.", "The dispersion's lines are in the reciprocal axes of the conventional cell, and run from Γ up to the wave that doubles the primitive cell. A point with * is interpolated, which is least sure for the lowest branches, and can make a real mode imaginary. At ζ = 0 the longitudinal modes have their shift for that direction.", "Wavevectors q are in the reciprocal axes of the conventional cell.", "The remaining notes are on the crystal's structure and ground state.", "The gap in r²SCAN+rVV10 is typically 20 to 30% too narrow, by our tests."], "caution": "Some of these results are doubtful; see the notes after them.", "structure": {"cell": {"a": 3.236, "b": 14.029, "c": 6.398, "beta": 109.63}, "sites": [["Li", "4e", 0.1178, 0.1652, 0.3577], ["N", "4e", 0.2474, 0.1395, 0.7703], ["H", "4e", 0.429, 0.5369, 0.2412], ["H", "4e", 0.5808, 0.6146, 0.434], ["O", "4e", 0.1035, 0.2174, 0.6776], ["O", "4e", 0.3148, 0.0782, 0.6438], ["O", "4e", 0.4654, 0.6058, 0.2717]], "relaxed_in": "r²SCAN+rVV10", "starting_structure": "a measured one from the Crystallography Open Database"}, "values": {"has_imaginary_modes": null, "highest_frequency_cm-1": 3472, "optical_frequencies_at_gamma_cm-1": [34, 61, 62, 71, 80, 87, 87, 88, 92, 114, 122, 128, 132, 146, 150, 152, 153, 160, 184, 186, 197, 208, 229, 234, 234, 253, 258, 276, 279, 281, 293, 313, 319, 380, 381, 393, 399, 423, 424, 438, 441, 448, 448, 455, 472, 757, 757, 768, 778, 778, 779, 780, 780, 849, 849, 856, 857, 876, 877, 878, 882, 1297, 1351, 1366, 1382, 1387, 1388, 1388, 1393, 1645, 1646, 1686, 1688, 3296, 3296, 3306, 3314, 3331, 3343, 3365, 3445], "highest_longitudinal_frequency_at_gamma_cm-1": 3472, "frequencies_at_zone_boundary_cm-1": {"q = (0, 1/2, 0)": [20, 20, 30, 30, 67, 67, 76, 76, 83, 83, 103, 103, 113, 113, 121, 121, 146, 146, 149, 149, 170, 170, 191, 191, 226, 226, 240, 240, 253, 253, 277, 277, 287, 287, 327, 327, 380, 380, 398, 398, 423, 423, 442, 442, 453, 453, 468, 468, 757, 757, 778, 778, 780, 780, 782, 782, 849, 849, 857, 857, 877, 877, 880, 880, 1358, 1358, 1384, 1384, 1387, 1387, 1394, 1394, 1647, 1647, 1687, 1687, 3296, 3296, 3309, 3309, 3338, 3338, 3445, 3445], "q = (0, 0, 1/2)": [39, 39, 52, 52, 68, 68, 94, 94, 105, 105, 119, 119, 127, 127, 140, 140, 146, 146, 163, 163, 181, 181, 191, 191, 201, 201, 209, 209, 262, 262, 270, 270, 284, 284, 302, 302, 386, 386, 392, 392, 427, 427, 435, 435, 457, 457, 480, 480, 767, 767, 776, 776, 780, 780, 785, 785, 853, 853, 854, 854, 877, 877, 880, 880, 1320, 1320, 1347, 1347, 1387, 1387, 1391, 1391, 1651, 1651, 1685, 1685, 3297, 3297, 3324, 3324, 3369, 3369, 3404, 3404], "q = (0, 1/2, 1/2)": [44, 44, 47, 47, 87, 87, 92, 92, 97, 97, 105, 105, 136, 136, 143, 143, 146, 146, 155, 155, 189, 189, 193, 193, 200, 200, 202, 202, 265, 265, 270, 270, 288, 288, 300, 300, 387, 387, 391, 391, 427, 427, 435, 435, 457, 457, 480, 480, 765, 765, 776, 776, 781, 781, 786, 786, 853, 853, 854, 854, 878, 878, 878, 878, 1326, 1326, 1343, 1343, 1387, 1387, 1391, 1391, 1651, 1651, 1685, 1685, 3297, 3297, 3322, 3322, 3374, 3374, 3400, 3400], "q = (1/2, 0, 0)": [76, 93, 97, 99, 99, 111, 116, 130, 132, 144, 145, 146, 153, 155, 157, 166, 170, 172, 174, 175, 186, 188, 190, 201, 232, 242, 245, 251, 263, 277, 278, 282, 298, 303, 312, 315, 368, 369, 371, 374, 401, 403, 405, 409, 476, 482, 484, 486, 747, 747, 747, 750, 868, 868, 869, 872, 879, 880, 901, 902, 909, 915, 918, 921, 1296, 1296, 1302, 1310, 1384, 1385, 1385, 1386, 1643, 1643, 1667, 1667, 3287, 3288, 3291, 3292, 3320, 3321, 3340, 3345], "q = (1/2, 1/2, 0)": [81, 81, 99, 99, 108, 108, 129, 129, 140, 140, 143, 143, 152, 152, 158, 158, 167, 167, 178, 178, 189, 189, 193, 193, 239, 239, 247, 247, 270, 270, 280, 280, 300, 300, 313, 313, 369, 369, 373, 373, 403, 403, 406, 406, 480, 480, 484, 484, 747, 747, 749, 749, 868, 868, 871, 871, 880, 880, 901, 901, 911, 911, 921, 921, 1295, 1295, 1306, 1306, 1384, 1384, 1386, 1386, 1643, 1643, 1667, 1667, 3287, 3287, 3292, 3292, 3321, 3321, 3342, 3342], "q = (1/2, 0, 1/2)": [93, 93, 97, 97, 106, 106, 121, 121, 142, 142, 145, 145, 150, 150, 157, 157, 178, 178, 189, 189, 218, 218, 224, 224, 232, 232, 243, 243, 263, 263, 288, 288, 292, 292, 299, 299, 369, 369, 372, 372, 398, 398, 401, 401, 484, 484, 494, 494, 743, 743, 750, 750, 867, 867, 871, 871, 881, 881, 902, 902, 912, 912, 917, 917, 1298, 1298, 1304, 1304, 1385, 1385, 1386, 1386, 1644, 1644, 1666, 1666, 3286, 3286, 3291, 3291, 3320, 3320, 3342, 3342], "q = (1/2, 1/2, 1/2)": [94, 94, 103, 103, 106, 106, 118, 118, 139, 139, 144, 144, 154, 154, 155, 155, 178, 178, 187, 187, 220, 220, 222, 222, 233, 233, 241, 241, 266, 266, 288, 288, 294, 294, 297, 297, 370, 370, 371, 371, 399, 399, 401, 401, 486, 486, 493, 493, 743, 743, 750, 750, 868, 868, 870, 870, 881, 881, 902, 902, 913, 913, 916, 916, 1299, 1299, 1304, 1304, 1385, 1385, 1386, 1386, 1644, 1644, 1666, 1666, 3286, 3286, 3290, 3290, 3320, 3320, 3342, 3342]}, "dispersion_cm-1": {"(ζ, 0, 0)": {"ζ = 0": [0, 0, 0, 34, 61, 62, 71, 80, 87, 87, 88, 92, 114, 123, 132, 133, 147, 150, 152, 153, 160, 184, 186, 197, 208, 229, 234, 234, 253, 258, 276, 279, 285, 293, 313, 322, 380, 392, 393, 399, 424, 437, 438, 441, 448, 455, 472, 484, 757, 757, 768, 778, 778, 779, 780, 838, 849, 850, 856, 857, 876, 877, 878, 882, 1297, 1351, 1373, 1382, 1387, 1387, 1388, 1394, 1645, 1646, 1686, 1688, 3296, 3296, 3313, 3314, 3331, 3343, 3365, 3449], "ζ = 1/4*": [52, 55, 80, 83, 88, 97, 103, 108, 110, 115, 118, 130, 139, 139, 148, 158, 161, 174, 180, 180, 182, 189, 196, 205, 214, 226, 228, 234, 250, 265, 280, 283, 287, 291, 312, 314, 381, 383, 385, 389, 414, 414, 419, 428, 459, 465, 470, 481, 750, 754, 755, 758, 832, 834, 858, 865, 869, 872, 877, 877, 886, 888, 890, 895, 1293, 1330, 1330, 1335, 1385, 1386, 1386, 1388, 1644, 1645, 1677, 1677, 3293, 3294, 3299, 3300, 3325, 3331, 3351, 3375], "ζ = 1/2": [76, 93, 97, 99, 99, 111, 116, 130, 132, 144, 145, 146, 153, 155, 157, 166, 170, 172, 174, 175, 186, 188, 190, 201, 232, 242, 245, 251, 263, 277, 278, 282, 298, 303, 312, 315, 368, 369, 371, 374, 401, 403, 405, 409, 476, 482, 484, 486, 747, 747, 747, 750, 868, 868, 869, 872, 879, 880, 901, 902, 909, 915, 918, 921, 1296, 1296, 1302, 1310, 1384, 1385, 1385, 1386, 1643, 1643, 1667, 1667, 3287, 3288, 3291, 3292, 3320, 3321, 3340, 3345]}, "(0, ζ, 0)": {"ζ = 0": [0, 0, 0, 34, 61, 62, 71, 81, 87, 87, 88, 92, 114, 122, 128, 132, 146, 150, 153, 154, 160, 184, 186, 198, 207, 229, 234, 241, 253, 258, 276, 279, 281, 293, 319, 334, 380, 381, 397, 399, 423, 424, 441, 448, 448, 453, 464, 472, 757, 757, 778, 778, 779, 780, 780, 785, 849, 849, 856, 857, 876, 877, 878, 882, 1351, 1366, 1382, 1385, 1387, 1388, 1393, 1395, 1646, 1648, 1686, 1688, 3296, 3296, 3306, 3315, 3331, 3343, 3445, 3445], "ζ = 1/4*": [10, 15, 27, 36, 51, 69, 71, 83, 85, 88, 89, 98, 116, 119, 122, 128, 145, 149, 150, 151, 163, 179, 186, 196, 215, 232, 234, 241, 252, 256, 277, 278, 283, 291, 321, 332, 380, 380, 397, 399, 423, 424, 441, 444, 451, 454, 465, 471, 757, 757, 778, 778, 779, 780, 780, 784, 849, 849, 856, 857, 877, 877, 878, 882, 1353, 1363, 1383, 1385, 1387, 1388, 1393, 1395, 1646, 1648, 1686, 1688, 3296, 3296, 3307, 3313, 3333, 3342, 3445, 3445], "ζ = 1/2": [20, 20, 30, 30, 67, 67, 76, 76, 83, 83, 103, 103, 113, 113, 121, 121, 146, 146, 149, 149, 170, 170, 191, 191, 226, 226, 240, 240, 253, 253, 277, 277, 287, 287, 327, 327, 380, 380, 398, 398, 423, 423, 442, 442, 453, 453, 468, 468, 757, 757, 778, 778, 780, 780, 782, 782, 849, 849, 857, 857, 877, 877, 880, 880, 1358, 1358, 1384, 1384, 1387, 1387, 1394, 1394, 1647, 1647, 1687, 1687, 3296, 3296, 3309, 3309, 3338, 3338, 3445, 3445]}, "(0, 0, ζ)": {"ζ = 0": [0, 0, 0, 34, 61, 62, 71, 80, 87, 87, 88, 92, 114, 122, 129, 132, 146, 150, 152, 153, 160, 186, 188, 197, 215, 229, 234, 234, 253, 258, 276, 279, 281, 293, 313, 331, 380, 385, 393, 399, 424, 431, 438, 441, 448, 455, 472, 483, 757, 768, 778, 778, 779, 779, 780, 780, 849, 850, 856, 857, 877, 878, 880, 882, 1297, 1351, 1366, 1382, 1387, 1387, 1388, 1395, 1645, 1650, 1686, 1688, 3296, 3296, 3314, 3331, 3343, 3359, 3365, 3473], "ζ = 1/4*": [19, 32, 39, 59, 72, 76, 82, 88, 93, 102, 103, 108, 119, 119, 127, 132, 141, 151, 151, 160, 166, 172, 192, 200, 202, 223, 225, 227, 249, 261, 275, 279, 280, 293, 309, 315, 382, 387, 391, 397, 425, 431, 433, 446, 449, 454, 475, 483, 762, 768, 776, 777, 779, 780, 782, 784, 850, 851, 856, 856, 877, 877, 880, 882, 1303, 1342, 1356, 1361, 1387, 1388, 1390, 1393, 1649, 1651, 1685, 1686, 3295, 3297, 3320, 3328, 3358, 3364, 3373, 3447], "ζ = 1/2": [39, 39, 52, 52, 68, 68, 94, 94, 105, 105, 119, 119, 127, 127, 140, 140, 146, 146, 163, 163, 181, 181, 191, 191, 201, 201, 209, 209, 262, 262, 270, 270, 284, 284, 302, 302, 386, 386, 392, 392, 427, 427, 435, 435, 457, 457, 480, 480, 767, 767, 776, 776, 780, 780, 785, 785, 853, 853, 854, 854, 877, 877, 880, 880, 1320, 1320, 1347, 1347, 1387, 1387, 1391, 1391, 1651, 1651, 1685, 1685, 3297, 3297, 3324, 3324, 3369, 3369, 3404, 3404]}}, "density_of_states": {"bin_width_cm-1": 200, "percent_of_modes": [27, 21, 9, 6, 13, 0, 10, 0, 5, 0, 0, 0, 0, 0, 0, 0, 9, 0]}, "mean_frequency_cm-1": 821, "mean_frequency_by_element_cm-1": {"Li": 383, "N": 684, "H": 1706, "O": 423}, "debye_temperature_of_the_mean_frequency_K": 1576, "widest_gap_cm-1": 1598, "branch_groups": [{"branches": 36, "range_cm-1": [0, 334], "kinetic_energy_percent": {"O": 72, "N": 18}}, {"branches": 12, "range_cm-1": [368, 496], "kinetic_energy_percent": {"Li": 79, "O": 18}}, {"branches": 16, "range_cm-1": [743, 921], "kinetic_energy_percent": {"H": 70, "O": 23}}, {"branches": 8, "range_cm-1": [1290, 1400], "kinetic_energy_percent": {"N": 58, "O": 42}}, {"branches": 2, "range_cm-1": [1643, 1651], "kinetic_energy_percent": {"H": 94}}, {"branches": 2, "range_cm-1": [1666, 1688], "kinetic_energy_percent": {"H": 94}}, {"branches": 8, "range_cm-1": [3286, 3472], "kinetic_energy_percent": {"H": 94}}], "zero_point_energy_meV_per_atom": 152.7, "vibrational_free_energy_meV_per_atom": {"50 K": 153, "100 K": 151, "200 K": 143, "298 K": 129, "600 K": 60, "1000 K": -76}, "vibrational_entropy_J_per_K_mol_atoms": {"50 K": 1.3, "100 K": 4.5, "200 K": 10.8, "298 K": 15.9, "600 K": 27.4, "1000 K": 37.6}, "isochoric_heat_capacity_J_per_K_mol_atoms": {"50 K": 2.8, "100 K": 6.8, "200 K": 11.4, "298 K": 14.1, "600 K": 18.7, "1000 K": 21.3}, "isochoric_specific_heat_at_298_K_J_per_g_K": 1.39, "mean_on_site_force_constant_N_per_m": {"Li": 67, "N": 645, "H": 251, "O": 427}, "rms_displacement_along_one_axis_at_298_K_Å": null, "rms_displacement_along_one_axis_at_0_K_Å": null, "rms_displacement_by_axis_at_298_K_Å": null}, "measured": ["Measured: standard entropy 121.3 J/(mol K) for LiH2NO3 (298.15 K, National Bureau of Standards evaluation of thermochemical measurements)."], "ground_state": {"method": "r²SCAN+rVV10", "program": "dft", "energy_above_hull_meV_per_atom": 78, "magnetic_order": "none"}, "notes_on_the_results": {"notes": ["The mode of 20 cm⁻¹ at q = (0, 1/2, 0) is within the calculation's noise of zero, and so might be imaginary.", "The zone's boundary is listed only where a wave doubles the cell. The softest mode there has 69% of its kinetic energy on O, 18% on N and 10% on Li, and moves the atoms mostly along a.", "A mode at Γ or on the zone's boundary is too soft, beside the calculation's noise, to be sure of its frequency or that it's real, so the displacements are unsettled and may be far off, and the sums at 50 to 200 K are less sure than the rest.", "The remaining notes are on the crystal's structure and ground state.", "Its volume ends 7% smaller than in the measured structure from which it began. The calculation leaves out thermal and zero-point expansion."]}, "run_times": {"this_property": ["r²SCAN+rVV10 single point, 276 runs: from 6 s (28 atoms, 96 k-points) to 45 s (112 atoms, 24 k-points) on 16 vCPUs (AMD EPYC), summing to 1.7 h.", "r²SCAN DFPT permittivity and Born charges with their ground state (28 atoms, 36 k-points, further k-points of its own for the field's response): 14 s on 16 vCPUs (AMD EPYC).", "phonopy, phonon spectrum and thermal properties from given force constants (28 atoms): 11 s on 4 vCPUs (AMD EPYC).", "phonopy, phonon density of states from given force constants (28 atoms): 4 s on 4 vCPUs (AMD EPYC).", "phonopy, phonon dispersion from given force constants (28 atoms): 2 s on 4 vCPUs (AMD EPYC).", "Together these used 27 vCPU-hours."]}}